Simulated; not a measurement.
{"formula": "Ti3Rh12Sn", "space_group": "P4/mmm", "property": "electric field gradients and quadrupole couplings", "method": {"name": "r²SCAN", "program": "dft", "known_error": "In our tests on 74 crystals, 83 quadrupole couplings of various elements lay typically 10% from the measured ones, and within 25% four times in five, though small ones can be far off."}, "notes": ["The gradients are for atoms at rest. Vzz is the tensor's principal value of largest size. A coupling is the size of eQVzz/h, for the isotope's tabulated quadrupole moment Q (Stone, IAEA, INDC(NDS)-0833, 2021). A site's number counts its element's sites in the structure's order.", "Spin–orbit coupling is left out, which can move the gradients at and beside Sn. In our tests it moved some heavy elements' by next to nothing, and Bi's in Bi₂Se₃ by over half."], "caution": "Some of these results are doubtful; see the notes after them.", "structure": {"cell": {"a": 3.848, "c": 15.391}, "sites": [["Ti", "1a", 0, 0, 0], ["Ti", "2g", 0, 0, 0.249], ["Rh", "1c", 0.5, 0.5, 0], ["Rh", "1d", 0.5, 0.5, 0.5], ["Rh", "2h", 0.5, 0.5, 0.2457], ["Rh", "4i", 0, 0.5, 0.1229], ["Rh", "4i", 0, 0.5, 0.3677], ["Sn", "1b", 0, 0, 0.5]], "relaxed_in": "r²SCAN", "starting_structure": "a guess, made by putting other elements into another crystal's structure, and relaxing or resizing it with learned potentials"}, "values": {"sites": {"Ti1": {"Vzz_1e21_V_per_m2": 0.06, "asymmetry": 0.0, "Vzz_axis": "along c", "isotope": "49Ti", "quadrupole_coupling_size_MHz": 0.34, "highest_NQR_line_MHz": 0.073}, "Ti2": {"Vzz_1e21_V_per_m2": 0.01}, "Rh1": {"Vzz_1e21_V_per_m2": -2.52, "asymmetry": 0.0}, "Rh2": {"Vzz_1e21_V_per_m2": -2.99, "asymmetry": 0.0}, "Rh3": {"Vzz_1e21_V_per_m2": -4.31, "asymmetry": 0.0}, "Rh4": {"Vzz_1e21_V_per_m2": -3.67, "asymmetry": 0.07}, "Rh5": {"Vzz_1e21_V_per_m2": -3.76, "asymmetry": 0.03}, "Sn": {"Vzz_1e21_V_per_m2": 3.06, "asymmetry": 0.0}}}, "ground_state": {"method": "r²SCAN", "program": "dft", "energy_above_hull_meV_per_atom": 2, "magnetic_order": "none"}, "notes_on_the_results": {"notes": ["At Rh1, Rh2, Rh3, Rh4, Rh5 and Sn, a coarser mesh of k-points may change the gradient by up to a quarter, or by 0.04 × 10²¹ V/m² where it is small.", "At Ti2 the asymmetry comes out as 0.00, with Vzz along c, and 49Ti's coupling and highest NQR line as 0.086 and 0.018 MHz. Only Vzz is given as a value, and it shows only that the gradient is near zero, since in a metal so small a one may be mostly the k-mesh's noise."]}, "run_times": {"this_property": ["r²SCAN single point with electric field gradients (16 atoms, 864 k-points): 12 s on 16 vCPUs (AMD EPYC).", "r²SCAN single point with electric field gradients (16 atoms, 392 k-points): 82 s on 4 vCPUs (Intel Xeon).", "Together these used 8.7 vCPU-minutes."]}}